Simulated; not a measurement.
{"formula": "CsSrF3", "space_group": "Pm-3m", "property": "band gap", "method": {"name": "HSE06, without phonons or spin–orbit coupling, but for the values that name the coupling", "program": "dft"}, "structure": {"cell": {"a": 4.763}, "sites": [["Cs", "1a", 0, 0, 0], ["Sr", "1b", 0.5, 0.5, 0.5], ["F", "3c", 0, 0.5, 0.5]], "relaxed_in": "r²SCAN", "starting_structure": "a calculated one from the Materials Project"}, "values": {"band_gap_eV": 8.39, "gap_type": "direct", "valence_top_at": "Γ", "conduction_bottom_at": "Γ", "least_direct_gap_eV": 8.39, "band_gap_with_spin_orbit_eV": 8.35}, "ground_state": {"method": "r²SCAN", "program": "dft", "energy_above_hull_meV_per_atom": 18, "band_gap_eV": 7.18, "magnetic_order": "none"}, "notes_on_the_results": {"notes": ["The gap with spin–orbit coupling is HSE06's, less the 0.04 eV that the coupling takes from the gap in r²SCAN on this structure."], "on_the_method": {"known_error": "In our tests on 19 halides to which it gave over 6 eV, HSE06 was 2 eV narrower than the measured gap on average."}}, "run_times": {"this_property": ["HSE06 single point with band energies (5 atoms, 54 k-points, bands at 3 k-points): 8 s on 16 vCPUs (AMD EPYC).", "r²SCAN+SOC single point with band energies (5 atoms, 5×5×5 k-mesh, with a search for the band edges over many further k-points): 6 s on 16 vCPUs (AMD EPYC).", "Together these used 3.7 vCPU-minutes.", "Of these, the runs added for a study of the band edges with spin–orbit coupling (methods run: r²SCAN+SOC) used 96 vCPU-seconds.", "A calculation may also rest on runs that weren't added for it."]}}